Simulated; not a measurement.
{"formula": "La4PtSn8", "space_group": "Pmm2", "property": "orbital make-up of the electronic states", "method": {"name": "r²SCAN, with Löwdin's projections of the states", "program": "our DFT code", "known_error": "In our tests on 61 crystals, our DFT code and VASP agreed within 0.05 eV on a centre and 1 point on a share nine times in ten, but another choice of orbitals often changes a share by 10 to 60% of itself, and typically moves a centre by 0.1 eV, or by 0.3 for an early metal's d and 0.7 for a metal's p."}, "notes": ["Our DFT code projects the states on free atoms' orbitals, made orthogonal by Löwdin's method, and our own script averages over energy, so counts and shares are approximate.", "A shell's centre is the mean energy of the middle 80% of its filled states, over all its element's atoms, and its marks are the means around their 10% and 90% points. Its count includes its share of the bonds, so a formally empty shell has one too.", "Energies are from the Fermi level, and states are counted down to −12 eV, or −17 for La 5d, Sn 5s and Sn 5p. A shell may have gaps between its marks, so its centre is a mean and needn't be a level. Weight in a distant band can pull a mark far out, and the centre too.", "Densities of states are of both spins, and are converged to about 5%, except beside narrow peaks and in dips. Those at the Fermi level are averaged over about 0.1 eV, so beside a steep edge they take in its tail.", "The rest of the states lies in shells that aren't named, such as most elements' outer s, or in no orbital, as between the atoms. Most metals' empty p shells aren't projected on, so their neighbours' counts and shares take in part of that weight.", "The d shell of La is wide enough to take in part of the neighbours' states, so its weight in the filled states and at the Fermi level can be too high.", "The f shell of La is empty in the free atom, so its count is mixed in from other states, and its weight in the filled states and at the Fermi level depends much on the projection.", "These states are calculated without spin–orbit coupling, which would split Pt 5d and Sn 5p."], "structure": {"cell": {"a": 4.501, "b": 4.572, "c": 18.126}, "sites": [["La", "1a", 0, 0, 0], ["La", "1b", 0, 0.5, 0.4939], ["La", "1c", 0.5, 0, 0.2069], ["La", "1d", 0.5, 0.5, 0.7092], ["Pt", "1a", 0, 0, 0.7853], ["Sn", "1a", 0, 0, 0.3542], ["Sn", "1a", 0, 0, 0.641], ["Sn", "1b", 0, 0.5, 0.1589], ["Sn", "1b", 0, 0.5, 0.8649], ["Sn", "1c", 0.5, 0, 0.5404], ["Sn", "1c", 0.5, 0, 0.8652], ["Sn", "1d", 0.5, 0.5, 0.0546], ["Sn", "1d", 0.5, 0.5, 0.3465]], "relaxed_in": "r²SCAN", "starting_structure": "a calculated one from the Alexandria database"}, "values": {"filled_shells": {"La 5d": {"electrons_per_atom": 2.2, "centre_eV": -1.95, "lower_mark_eV": -6.8, "upper_mark_eV": -0.4}, "La 4f": {"electrons_per_atom": 0.1, "centre_eV": -1.34, "lower_mark_eV": -4.7, "upper_mark_eV": -0.2}, "Pt 5d": {"electrons_per_atom": 9.0, "centre_eV": -3.65, "lower_mark_eV": -5.2, "upper_mark_eV": -1.8}, "Sn 5s": {"electrons_per_atom": 1.4, "centre_eV": -7.05, "lower_mark_eV": -9.0, "upper_mark_eV": -3.2}, "Sn 5p": {"electrons_per_atom": 2.6, "centre_eV": -2.19, "lower_mark_eV": -6.2, "upper_mark_eV": -0.5}}, "states_at_the_fermi_level_per_eV_per_atom": 0.36, "mean_states_per_eV_per_atom_in_ranges_from_the_fermi_level": {"−1.5 to 0 eV": 0.78, "−0.3 to 0 eV": 0.47, "0 to 0.3 eV": 0.4, "0 to 1.5 eV": 0.45}, "shares_at_the_fermi_level_percent": {"Sn 5p": 47, "La 5d": 36, "La 4f": 6, "Sn 5s": 4, "Pt 5d": 4, "the rest": 3}, "states_at_the_fermi_level_per_eV_per_atom_of_its_element": {"La 5d": 0.42, "La 4f": 0.064, "Pt 5d": 0.18, "Sn 5s": 0.024, "Sn 5p": 0.28}}, "ground_state": {"method": "r²SCAN", "program": "our DFT code", "energy_above_hull_meV_per_atom": 22, "magnetic_order": "none"}, "notes_on_the_results": {"notes": ["Within 1.5 eV of the Fermi level the density of states, per eV and atom and averaged over about 0.1 eV, is highest (1.02) at −1.15 eV. It stays above half of that from −2.23 to −0.18 eV, which reaches beyond those 1.5 eV. Within 1.5 eV of the Fermi level it is lowest (0.26) at +0.70 eV."]}, "run_times": {"this_property": ["Our DFT code, r²SCAN single point with density of states (13 atoms, 192 k-points, 840-point k-mesh for the density of states): 1.8 min on 16 vCPUs (AMD EPYC)."]}}